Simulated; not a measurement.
{"formula": "GaAs", "space_group": "F-43m", "property": "a dopant's or impurity's charge states, levels and formation energy", "of": {"defect": "interstitial Au"}, "series": ["Guests between the atoms in GaAs (F-43m)", "Au between the atoms in different crystals"], "results": {"r²SCAN": {"method": {"name": "r²SCAN supercell at one k-point, searched from several starting structures in PBEsol, corrected for its size, and set against HSE06's band edges, with the energies of the states that are stable or nearly so from a larger supercell of 128 atoms at four k-points", "program": "VASP 6.6.1 for the supercells and the alignment of the band edges, and our DFT code for the host's permittivities, gap in HSE06 and competing phases, with our own scripts for the search, the relaxations and the size correction", "known_error": "As it's run here, against 10 measured levels of interstitials (all in Si or Ge), this method was 0.08 eV off on average, or 7% of the gap (18% at worst), where guessing mid-gap is 27% off. Any that it didn't find in the gap (2) count as at its edge. That passed our mark. As it's run here, against 33 measured levels of 4d and 5d metals on a site (21 in Si or Ge), this method was 0.18 eV off on average, or 14% of the gap (35% at worst), and mostly too high, where guessing mid-gap is 26% off. Any that it didn't find in the gap (5) count as at its edge. That passed our mark. The tests of the method as it's run here weren't blind: the calculation, and our rules for which values count, were refined after results on those cases had been seen, though nothing was fitted to them. Formation energies were checked only for 8 interstitial 3d metals in Si, and were 0.43 eV (16%) from measured ones on average, and mostly too low.", "formation_energies": "They are VASP's, all shifted by under 0.01 eV, which is our DFT code's difference from it on single points at a charge of +1, each with its own elements. That is because VASP's PAW files here are lighter."}, "values": {"host_band_gap_in_HSE06_eV": 1.36, "stable_charges": [1, -1], "transition_levels": [{"charges": "+1/-1", "above_valence_band_eV": 1.16, "below_conduction_band_eV": 0.2}], "formation_energy_with_fermi_level_at_valence_band_top_eV": {"+1": 1.91, "-1": 4.22}, "formation_energy_with_fermi_level_in_mid_gap_eV": 2.58, "growth_for_these_energies": {"favours_the_defect": "most", "chemical_potentials_from_elements_at_0_K_eV": {"Au": 0.0}, "in_equilibrium_with": ["elemental Au"]}}, "bader_charges": {"method": "Bader's partition of r²SCAN's density in our DFT code, on VASP's structures and spins, in units of e. They are usually much smaller than formal charges.", "by_the_cell's_charge": {"+1": {"guest": -0.35, "nearest_neighbours": [{"element": "Ga", "count": 3, "mean_charge": 0.77, "in_the_perfect_crystal": 0.77}, {"element": "As", "count": 3, "mean_charge": -0.64, "in_the_perfect_crystal": -0.77}]}, "−1": {"guest": -0.38, "nearest_neighbours": [{"element": "Ga", "count": 1, "mean_charge": 0.37, "in_the_perfect_crystal": 0.77}, {"element": "As", "count": 3, "mean_charge": -0.63, "in_the_perfect_crystal": -0.77}]}}}, "second_code": {"method": "Our DFT code repeated the stable states in r²SCAN as single points on VASP's structures and spins, with its own PAW files and its own energies of the elements. It then searched each for a lower electronic state, with the spin free and the atoms held. The structures, the band edges, any change in a larger supercell and any hydrogen-like estimate are taken from the first calculation, so those aren't checked.", "levels_above_valence_band": {"(+1/−1)": {"VASP_eV": 1.16, "dft_eV": 1.17, "difference_as_percent_of_the_gap": 1.0}}, "formation_energy_from_the_elements_in_mid_gap": {"VASP_eV": 2.58, "dft_eV": 2.58, "difference_as_percent": 0.0}, "search_by_charge": {"+1": "It found no state more than 0.05 eV lower.", "−1": "It found no state more than 0.05 eV lower."}}, "g0w0": {"method": "Our DFT code ran G₀W₀ from r²SCAN, without spin–orbit coupling, on the host's own cell, with a k-mesh of 4×4×4, and on the defect's closed shells, with the supercell's 54 sites and one k-point. A closed shell's quasiparticle gives the level with the atoms held, and our own code corrects that for the cell's size, taking its charge as a point. VASP's energy of the relaxation that follows is added where an electron leaves, and subtracted where one arrives. A level that takes several electrons at once is the mean of its steps. These levels weren't converged in the cell's size or checked against measurements, and a d or f level can depend strongly on the functional from which G₀W₀ starts.", "host's_gap_eV": 1.41, "levels": {"(+1/−1)": {"r²SCAN's_level_as_percent_of_HSE06's_gap": 85, "G₀W₀'s_level_above_its_valence_band_eV": 1.28, "as_percent_of_its_gap": 91, "steps": [{"from_charge": 1, "to_charge": 0, "G₀W₀'s_level_with_the_atoms_held_eV": 1.97, "r²SCAN's_relaxation_energy_eV": 0.29, "change_in_a_larger_supercell_eV": -0.11}, {"from_charge": -1, "to_charge": 0, "G₀W₀'s_level_with_the_atoms_held_eV": 0.81, "r²SCAN's_relaxation_energy_eV": 0.2, "change_in_a_larger_supercell_eV": -0.03}]}}}}, "HSE06": {"method": {"name": "HSE06 supercell at one k-point, with the atoms relaxed from where r²SCAN left them after a search in PBEsol, and corrected for its size, with r²SCAN's changes of energy in a larger supercell of 128 atoms at four k-points", "program": "Our DFT code, after the semilocal runs in VASP 6.6.1, with our own scripts for the search, the relaxations and the size correction", "known_error": "As it's run here, against 9 measured levels of interstitials (all in Si or Ge), this method was 0.13 eV off on average, or 12% of the gap (28% at worst), where guessing mid-gap is 26% off. Any that it didn't find in the gap (2) count as at its edge. That missed our pass mark, since it lacked over a fifth of the levels. It gave no value for 1 more. As it's run here, against 33 measured levels of 4d and 5d metals on a site (21 in Si or Ge), this method was 0.12 eV off on average, or 10% of the gap (32% at worst), and mostly too high, where guessing mid-gap is 26% off. Any that it didn't find in the gap (6) count as at its edge. That passed our mark. The tests of the method as it's run here weren't blind: the calculation, and our rules for which values count, were refined after results on those cases had been seen, though nothing was fitted to them."}, "values": {"host_band_gap_eV": 1.36, "stable_charges": [1, -1], "transition_levels": [{"charges": "+1/-1", "above_valence_band_eV": 1.23, "below_conduction_band_eV": 0.12}]}}, "DD-RSH-CAM": {"method": {"name": "DD-RSH-CAM supercell at one k-point, with the atoms relaxed from where r²SCAN left them after a search in PBEsol, and corrected for its size, with r²SCAN's changes of energy in a larger supercell of 128 atoms at four k-points", "program": "Our DFT code, after the semilocal runs in VASP 6.6.1, with our own scripts for the search, the relaxations and the size correction", "known_error": "As it's run here, against 9 measured levels of interstitials (all in Si or Ge), this method was 0.23 eV off on average, or 20% of the gap (54% at worst), and mostly too high, where guessing mid-gap is 26% off. Any that it didn't find in the gap (2) count as at its edge. That missed our pass mark, since it lacked over a fifth of the levels. It gave no value for 1 more. As it's run here, against 31 measured levels of 4d and 5d metals on a site (21 in Si or Ge), this method was 0.17 eV off on average, or 13% of the gap (32% at worst), and mostly too high, where guessing mid-gap is 25% off. Any that it didn't find in the gap (6) count as at its edge. That passed our mark. It gave no value for 2 more. The tests of the method as it's run here weren't blind: the calculation, and our rules for which values count, were refined after results on those cases had been seen, though nothing was fitted to them."}, "values": {"host_band_gap_eV": 1.57, "stable_charges": [1, -1], "transition_levels": [{"charges": "+1/-1", "above_valence_band_eV": 1.29, "below_conduction_band_eV": 0.28}]}}}, "agreement": "The functionals r²SCAN, HSE06 and DD-RSH-CAM agree that this defect can turn positive (a donor level) or negative (an acceptor level), and that it is stable at a charge of +1 and −1. A level counts here however deep it is, and needn't dope the crystal. The one level that can be compared is (+1/−1): r²SCAN, HSE06 and DD-RSH-CAM put it 85%, 90% and 82% of the way up their gaps, and differ by 8% of the gap. These results aren't independent: the hybrids start from r²SCAN's structures and spins, or from each other's, and try no other charge, and r²SCAN takes HSE06's band edges.", "formation_energy_from_the_elements_in_mid_gap": {"about": "The guest comes from its element at 0 K, and any atom that it replaces returns to its own, so no compound limits their chemical potentials. The Fermi level is in the middle of HSE06's gap, and each method has its own lowest charge there. The elements have r²SCAN's structures and magnetic orders in each method, but for weak moments and moves worth under 0.05 eV, and any change that r²SCAN found in a larger supercell is added in each. Unless it's noted otherwise, the r²SCAN and rev-vdW-DF2 values are VASP's, shifted by our DFT code's difference from it on single points in r²SCAN. The HSE06 value comes from the same code and supercells as its levels, with no dispersion forces. The rev-vdW-DF2 value comes from single points in VASP on r²SCAN's structures and spins, at each charge within 0.5 eV of the lowest in r²SCAN. HSE06's and rev-vdW-DF2's formation energies haven't been checked against measurements.", "r²SCAN": {"program": "VASP, shifted towards our DFT code", "charge": 1, "energy_eV": 2.58}, "HSE06": {"program": "our DFT code", "charge": 1, "energy_eV": 2.53, "by_charge_with_fermi_level_at_valence_band_top_eV": {"+1": 1.85, "−1": 4.31}}, "rev-vdW-DF2": {"program": "VASP, shifted towards our DFT code", "charge": 1, "energy_eV": 2.57}, "agreement": {"on_the_sign": "they agree", "spread_eV": 0.05, "spread_as_percent_of_the_mean_size": 2}}, "explaining_quantities": {"about": "These are for the first supercell, and the charges that came out stable, except those whose energy is only an estimate. Each functional relaxes from the last one's structure, and stops once it's predicted to gain under 8 meV more (16 in r²SCAN, after its first step), so distances may be a few hundredths of an Å off its own minimum, or still the last one's. One k-point can split bonds that should be equal, by as much as 6% for a soft centre in a narrow gap, and so a splitting of that size doesn't show a real distortion. A guest's move off its site may be false too. Orbitals are Kohn–Sham ones at the supercell's one k-point, which misses the band edges, and count from that functional's own valence-band top with no correction for the cell's charge, so they aren't transition levels. The nearest atoms needn't all be bonded.", "host_band_edges_on_r²SCAN's_structure_with_the_mean_potentials_aligned": {"r²SCAN": {"valence_band_top_eV": 0.0, "conduction_band_bottom_eV": 0.93}, "HSE06": {"valence_band_top_eV": -0.17, "conduction_band_bottom_eV": 1.19}}, "host_static_permittivity_in_r²SCAN_principal_values": [13.6, 13.6, 13.6], "r²SCAN": {"moments_and_shares": "within VASP's atomic spheres", "by_charge": {"+1": {"nearest_atoms_Å": {"Ga": [2.51, 2.55, 2.57], "As": [2.54, 2.55, 2.55]}, "largest_move_of_a_host_atom_Å": 0.22, "the_cell's_moment_μB": 0, "highest_filled_orbital": {"eV": -0.11, "percent_on_the_guest": 3}, "lowest_empty_orbital": {"eV": 1.71, "percent_on_the_guest": 15}}, "-1": {"nearest_atoms_Å": {"As": [2.39, 2.54, 2.57], "Ga": [2.5]}, "largest_move_of_a_host_atom_Å": 1.95, "the_cell's_moment_μB": 0, "highest_filled_orbital": {"eV": 0.51, "percent_on_the_guest": 7}, "lowest_empty_orbital": {"eV": 1.83, "percent_on_the_guest": 1}}}}, "HSE06": {"moments_and_shares": "Hirshfeld's and Voronoi's, in our DFT code", "by_charge": {"+1": {"nearest_atoms_Å": {"Ga": [2.52, 2.56, 2.58], "As": [2.53, 2.54, 2.54]}, "largest_move_of_a_host_atom_Å": 0.22, "the_cell's_moment_μB": 0, "highest_filled_orbital": {"eV": -0.17, "percent_on_the_guest": 2}, "lowest_empty_orbital": {"eV": 2.18, "percent_on_the_guest": 11}}, "-1": {"nearest_atoms_Å": {"As": [2.39, 2.53, 2.56], "Ga": [2.5]}, "largest_move_of_a_host_atom_Å": 1.94, "the_cell's_moment_μB": 0, "highest_filled_orbital": {"eV": 0.58, "percent_on_the_guest": 4}, "lowest_empty_orbital": {"eV": 2.26, "percent_on_the_guest": 1}}}}, "DD-RSH-CAM": {"moments_and_shares": "Hirshfeld's and Voronoi's, in our DFT code", "by_charge": {"+1": {"nearest_atoms_Å": {"Ga": [2.52, 2.57, 2.59], "As": [2.53, 2.54, 2.54]}, "largest_move_of_a_host_atom_Å": 0.22, "the_cell's_moment_μB": 0, "highest_filled_orbital": {"eV": -0.16, "percent_on_the_guest": 2}, "lowest_empty_orbital": {"eV": 2.21, "percent_on_the_guest": 10}}, "-1": {"nearest_atoms_Å": {"As": [2.39, 2.54, 2.57], "Ga": [2.51]}, "largest_move_of_a_host_atom_Å": 1.93, "the_cell's_moment_μB": 0, "highest_filled_orbital": {"eV": 0.63, "percent_on_the_guest": 4}, "lowest_empty_orbital": {"eV": 2.35, "percent_on_the_guest": 1}}}}}, "structure": {"host": {"relaxed_in": "r²SCAN", "relaxed_by": "our DFT code", "cell": {"a": 5.668}, "sites": [["Ga", "4a", 0, 0, 0], ["As", "4c", 0.25, 0.25, 0.25]], "starting_structure": "a measured one from the Crystallography Open Database"}, "defect_in_r²SCAN": {"supercell_vectors_Å": [[-8.502, 0.0, 8.502], [0.0, 8.502, 8.502], [-8.502, 8.502, 0.0]], "the_16_nearest_atoms_from_the_guest_by_charge_Å": {"+1": [["Ga", -0.75, -2.28, 0.73], ["As", 0.79, 2.27, -0.81], ["As", -2.28, -0.75, -0.85], ["As", 0.84, -0.77, 2.28], ["Ga", 2.32, 0.77, 0.75], ["Ga", -0.76, 0.77, -2.33], ["As", -2.03, 2.05, 2.03], ["Ga", 2.1, -2.08, -2.11], ["Ga", -0.66, 0.69, 3.55], ["Ga", -3.56, 0.7, 0.65], ["Ga", -0.67, 3.57, 0.66], ["As", 0.72, -3.58, -0.72], ["As", 3.59, -0.7, -0.72], ["As", 0.71, -0.7, -3.6], ["As", -2.16, -3.57, 2.16], ["As", 3.6, 2.19, 2.17]], "-1": [["As", 1.88, 1.02, 1.08], ["Ga", -0.85, -1.68, -1.64], ["As", -1.25, 1.02, -1.96], ["As", -1.27, -1.97, 1.04], ["As", 1.67, -1.94, -1.95], ["Ga", 0.29, 2.3, 2.34], ["Ga", -2.65, 2.34, -0.5], ["Ga", -2.65, -0.52, 2.39], ["Ga", 3.13, 2.33, -0.49], ["Ga", 3.12, -0.55, 2.38], ["As", -1.17, 3.69, 0.92], ["As", -1.17, 0.88, 3.73], ["Ga", 0.24, 2.31, -3.35], ["Ga", 0.22, -3.36, 2.33], ["As", -4.04, 0.88, 0.92], ["Ga", -2.58, -0.56, -3.33]]}}}, "notes": {"on all the methods": ["Charges from +3 to −1 were calculated, in a supercell of 54 atoms whose images lie 12.0 Å apart. There, at one mean-value k-point, away from Γ, VASP relaxed 54 defect structures with PBEsol, and then, with r²SCAN, the best at each charge that the defect held. A relaxation stops, often at its first step in the second functional, once it is predicted to gain under 4 meV more in the first or 8 meV in the second (16 after its first step), and that gain is counted. One that runs out of steps may have up to 50 meV left. The size correction (after Kumagai and Oba) uses a static permittivity of 13.6. Of the structures in PBEsol, 36 began from random places, at charges of +1, 0 and −1. Where PBEsol left other forms near the best there, the lowest few were relaxed in r²SCAN too. Last, three in PBEsol began from the best structure of a nearby charge. That stage, with its finds carried to nearby charges, lowered the first supercell's own state by 0.66 eV at −1.", "Only its likeliest places and some random ones were calculated, so a lower one may have been missed.", "A guest that takes a host atom's site, and leaves that atom between the others, can count as this defect too, but the search often misses such forms. The values aren't compared with those of the two as separate defects, which may cost less.", "Only the nearest neighbours are listed, so longer bonds may be left out.", "Every value leaves out spin–orbit coupling, which in r²SCAN narrows the host's gap by 0.11 eV (11%). It is strong in the 5d shell of Au, so any level or spin that involves that shell is less sure.", "The host was relaxed with its symmetry kept. On a coarser k-mesh that both codes took, VASP's gap with the supercell's PAW files differs from our DFT code's in HSE06 by −0.016 eV (−1.2%), and in DD-RSH-CAM by −0.075 eV (−4.7%). The conduction-band bottom is set by our DFT code's gap, so depths below it from VASP's cells would change by as much against VASP's own.", "DD-RSH-CAM's share of exact exchange comes from the electronic permittivity in r²SCAN, and wasn't made self-consistent. Fitted to the screening in the random-phase approximation on r²SCAN's bands, its inverse range is 1.20 Å⁻¹.", "The search can still miss a lower structure. In 91 settled defects of a random sample, twelve further random starting structures at each charge that they held lowered the least energy at some Fermi level by over 0.1 eV in 11, in r²SCAN's first supercell. The median of those falls was 0.4 eV (17% of the gap), and the largest 1.9 eV. Counting unstable charges too, 27 of 424 states fell by over 0.1 eV. This record's values include no such further random structures.", "To scale any error here, 0.1 eV is 7.4% of this crystal's gap in HSE06. The tests and other runs of ours that the methods' notes cite mostly used earlier builds of the programs."], "on r²SCAN": ["Aligned by the mean electrostatic potential, HSE06's valence-band top lies 0.17 eV below r²SCAN's, and its conduction-band bottom 0.25 eV above r²SCAN's, whose gap is 0.93 eV with the supercell's settings. Unless it is said below, a deep level stays put while those edges move, so its depth changes by that edge's shift.", "With r²SCAN, VASP also relaxed the states that are stable or nearly so in a larger supercell, of 128 atoms whose images lie 16.0 Å apart, and corrected them likewise. That changed their energies by +0.12 eV at +1, +0.01 eV at 0 and −0.02 eV at −1. In that cell they and the perfect crystal were last relaxed with four k-points in place of one, which by itself changed their energies by up to 0.07 eV. The results include those changes, while the structures are the first cell's. Any other charge takes the change of the nearest one that was repeated. Counting from the valence-band top, the first cell alone gave (+1/−1) at 1.23 eV. A still larger cell might move the formation energy by up to as much again, either way.", "The level (+1/−1) takes more than one electron at once (negative U), and there the charge 0 lies 0.19 eV higher by a hydrogen-like estimate.", "At a charge of +1, it has 3 Ga at 2.51 to 2.57 Å and 3 As at 2.54 Å. At a charge of −1, it has 3 As at 2.39 to 2.57 Å and 1 Ga at 2.50 Å, and one Ga atom has moved 1.9 Å away from it.", "Where Au has a partly filled d or f shell, its levels are less sure, since r²SCAN misplaces such a shell.", "The chemical potentials rest on energies at 0 K in r²SCAN, by our DFT code, of the elements, the host and any competing phases, each relaxed within its symmetry and searched for lower magnetic states in small cells. Those phases were picked from lists of known and predicted crystals by earlier calculations and learned potentials' estimates, so one may have been missed. Unmeasured cells that seem to be only the host with a little of the guest weren't counted."], "on HSE06": ["Our DFT code then relaxed the perfect cell and three of the defect's structures in HSE06, on the same lattice. The perfect cell's atoms hardly moved. The valence-band top is the perfect cell's highest level, moved by HSE06's step from its k-point to the true top, and the gap of 1.4 eV is HSE06's by our DFT code.", "At each structure's end our DFT code searched for a lower electronic state, with the net spin free. The atoms were held in that search, so it can miss a state that is lower only once they have moved. For the states that count it found none more than 0.03 eV lower.", "With r²SCAN, VASP also relaxed the states that are stable or nearly so in a larger supercell, of 128 atoms whose images lie 16.0 Å apart, and corrected them likewise. That changed their energies by +0.12 eV at +1, +0.01 eV at 0 and −0.02 eV at −1. In that cell they and the perfect crystal were last relaxed with four k-points in place of one, which by itself changed their energies by up to 0.07 eV. HSE06 wasn't run in that cell, and its energies at those charges are given the same changes. Any other charge takes the change of the nearest one that was repeated.", "As the Fermi level rises through the gap, the defect's charge goes from +1 to −1. (+1/−1) lies 1.23 eV above the valence-band top and 0.12 eV below the conduction-band bottom. It takes more than one electron at once (negative U), and there the charge 0 lies 0.12 eV higher by a hydrogen-like estimate.", "Counting from the valence-band top, the study from r²SCAN's energies, in the same gap, has (+1/−1) at 1.16 eV.", "At a charge of +1, it has 3 Ga at 2.52 to 2.58 Å and 3 As at 2.54 Å. At a charge of −1, it has 3 As at 2.39 to 2.56 Å and 1 Ga at 2.50 Å, and one Ga atom has moved 1.9 Å away from it.", "The defect's own relaxation in HSE06 gained 0.00 eV at +1, 0.01 eV at 0 and 0.01 eV at −1.", "Where Au has a partly filled d or f shell, its levels are less sure, since its starting structures and spins come from semilocal functionals, and a hybrid too can misplace such a shell."], "on DD-RSH-CAM": ["Our DFT code then relaxed the perfect cell and three of the defect's structures in DD-RSH-CAM, on the same lattice. The perfect cell's atoms hardly moved. The valence-band top is the perfect cell's highest level, moved by DD-RSH-CAM's step from its k-point to the true top, and the gap of 1.6 eV is DD-RSH-CAM's by our DFT code. DD-RSH-CAM's share of exact exchange falls from 100% at short range to 9% at long range, which is the inverse of the crystal's electronic permittivity, and is half way between at 0.4 Å.", "At each structure's end our DFT code searched for a lower electronic state, with the net spin free. The atoms were held in that search, so it can miss a state that is lower only once they have moved. For the states that count it found none more than 0.03 eV lower.", "With r²SCAN, VASP also relaxed the states that are stable or nearly so in a larger supercell, of 128 atoms whose images lie 16.0 Å apart, and corrected them likewise. That changed their energies by +0.12 eV at +1, +0.01 eV at 0 and −0.02 eV at −1. In that cell they and the perfect crystal were last relaxed with four k-points in place of one, which by itself changed their energies by up to 0.07 eV. DD-RSH-CAM wasn't run in that cell, and its energies at those charges are given the same changes. Any other charge takes the change of the nearest one that was repeated.", "As the Fermi level rises through the gap, the defect's charge goes from +1 to −1. (+1/−1) lies 1.29 eV above the valence-band top and 0.28 eV below the conduction-band bottom. It takes more than one electron at once (negative U), and there the charge 0 lies 0.23 eV higher.", "Counting from the valence-band top, the study from r²SCAN's energies, in HSE06's gap of 1.4 eV, has (+1/−1) at 1.16 eV. That puts (+1/−1) 0.20 eV below HSE06's conduction-band bottom.", "At a charge of +1, it has 3 Ga at 2.52 to 2.59 Å and 3 As at 2.54 Å. At a charge of −1, it has 3 As at 2.39 to 2.57 Å and 1 Ga at 2.51 Å, and one Ga atom has moved 1.9 Å away from it.", "The defect's own relaxation in DD-RSH-CAM gained 0.01 eV at +1, 0.01 eV at 0 and 0.01 eV at −1.", "The following capture's numbers are only for information, and aren't settled, since one of its two states isn't counted as stable. At a charge of −1 the defect can capture a hole from the valence-band top, which frees 1.06 eV. The atoms then rearrange, by 26.4 amu^½ Å in mass-weighted distance, and give 0.23 eV to phonons, so the emission peaks at 0.83 eV. Of that relaxation, 0.02 eV is the correction for the cell's size, mostly for the ions' polarisation beyond it. The motion and its forces are only those within the cell. An atom moves by 1.5 Å or more, even to the nearest copy of the final structure. By the forces that set off that motion, the phonons' mean energy is 20 meV, and so the Huang–Rhys factor is 12. That makes the band 0.16 eV wide at half its height in the cold, and 0.26 eV at 300 K. The two states' parabolas cross 0.75 eV up, which is the classical barrier to capture without light. Any error in DD-RSH-CAM's gap passes into these energies. This capture is at the level (0/−1), 1.06 eV above the valence-band top and 0.51 eV below the conduction-band bottom. That isn't among the levels above, since the state at a charge of 0 misses being stable by 0.23 eV where it comes nearest. In that state, with one unpaired electron, it has 4 Ga at 2.51 to 2.83 Å and 3 As at 2.64 to 2.71 Å.", "Where Au has a partly filled d or f shell, its levels are less sure, since its starting structures and spins come from semilocal functionals, and a hybrid too can misplace such a shell."]}, "run_times": ["HSE06 single point, with a search for lower states, in our DFT code (54 atoms): 16 s on one H100.", "HSE06 relaxation, with a search for lower states, in our DFT code (54 atoms): 10 s on one H100.", "HSE06 band edges of the host in our DFT code (2 atoms): 6 s on 16 vCPUs (AMD EPYC).", "HSE06 relaxation, with a search for lower states, in our DFT code, 3 runs (55 atoms): 12 to 15 s each on one H200.", "DD-RSH-CAM single point, with a search for lower states, in our DFT code (54 atoms): 23 s on one H100.", "DD-RSH-CAM relaxation, with a search for lower states, in our DFT code (54 atoms): 14 s on one H100.", "DD-RSH-CAM band edges of the host in our DFT code (2 atoms): 8 s on 16 vCPUs (AMD EPYC).", "DD-RSH-CAM relaxation, with a search for lower states, in our DFT code, 3 runs (55 atoms): 20 to 46 s each on one H200.", "DD-RSH-CAM single point, with a search for lower states, in our DFT code (55 atoms): 20 s on one H200.", "DD-RSH-CAM relaxation, with a search for lower states, in our DFT code (55 atoms): 1,109 s on 8 vCPUs (Intel Xeon).", "HSE06 single point of a reference in our DFT code (1 atoms): 9 s on 8 vCPUs (AMD EPYC).", "r²SCAN single point, with a search for lower states, in our DFT code, 3 runs (54 to 55 atoms): 36 to 44 s each on 8 vCPUs (AMD EPYC).", "r²SCAN single point of a reference in our DFT code (1 atoms): 3 s on 8 vCPUs (AMD EPYC).", "G₀W₀ of the host in our DFT code (2 atoms): 7 s on 16 vCPUs (AMD EPYC).", "G₀W₀ of a doped supercell in our DFT code, 2 runs (55 atoms): 54 to 55 s each on 16 vCPUs (AMD EPYC)."]}